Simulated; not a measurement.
{"formula": "Al7BN8", "space_group": "Cm", "property": "a dopant's or impurity's charge states, levels and formation energy", "of": {"defect": "Sn on B's site"}, "series": ["Guests on B's site in Al7BN8 (Cm)", "Sn on B's site in different crystals"], "results": {"r²SCAN": {"method": {"name": "r²SCAN supercell at one k-point, searched from several starting structures in PBEsol, corrected for its size, and set against HSE06's band edges, with the energies of the states that are stable or nearly so from a larger supercell of 240 atoms", "program": "VASP 6.6.1 for the supercells and the alignment of the band edges, and our DFT code for the host's permittivities, gap in HSE06 and competing phases, with our own scripts for the search, the relaxations and the size correction", "known_error": "As it's run here, 16 levels of single donors were 0.12 eV from measured ones on average, or 39% of their mean depth. It gave no value for 4 more, which may be the harder ones. The tests of the method as it's run here weren't blind: the calculation, and our rules for which values count, were refined after results on those cases had been seen, though nothing was fitted to them. With earlier builds and no larger supercell, a blind test missed our pass mark on 20 donors, whose depths were 0.15 eV from measured ones on average (75% of the mean depth). Formation energies were checked only for 8 interstitial 3d metals in Si, and were 0.43 eV (16%) from measured ones on average, and mostly too low.", "formation_energies": "They are VASP's, all lowered by 0.06 eV, which is our DFT code's difference from it on single points at a charge of +1, each with its own elements. That is because VASP's PAW files here are lighter."}, "values": {"host_band_gap_in_HSE06_eV": 5.08, "stable_charges": [1, -1], "transition_levels": [{"charges": "+1/-1", "above_valence_band_eV": 3.89, "below_conduction_band_eV": 1.2}], "formation_energy_with_fermi_level_at_valence_band_top_eV": {"+1": -3.05, "0": 1.04, "-1": 4.72}, "formation_energy_with_fermi_level_in_mid_gap_eV": -0.5, "growth_for_these_energies": {"favours_the_defect": "most", "chemical_potentials_from_elements_at_0_K_eV": {"Sn": 0.0, "B": -1.72}, "in_equilibrium_with": ["the phases into which the crystal would decompose, in its place", "N₂ gas at 1000 K and 1 bar", "elemental Sn", "solid BN from the Materials Project"]}, "capture_of_a_carrier": {"charge_before": -1, "captures": "hole", "zero_phonon_line_eV": 3.68, "relaxation_energy_eV": 1.58, "mean_phonon_energy_meV": 47, "huang_rhys_factor": 34.0, "classical_barrier_to_nonradiative_capture_eV": 0.69, "emission_peak_if_radiative_eV": 2.1, "emission_width_at_300_K_eV": 0.76}}, "bader_charges": {"method": "Bader's partition of r²SCAN's density in our DFT code, on VASP's structures and spins, in units of e. They are usually much smaller than formal charges.", "by_the_cell's_charge": {"+1": {"guest": 2.07, "atom_that_it_replaces": 2.16, "nearest_neighbours": [{"element": "N", "count": 4, "mean_charge": -2.21, "in_the_perfect_crystal": -2.41}]}, "−1": {"guest": 1.05, "atom_that_it_replaces": 2.16, "nearest_neighbours": [{"element": "N", "count": 3, "mean_charge": -2.3, "in_the_perfect_crystal": -2.41}]}}}, "second_code": {"method": "Our DFT code repeated the stable states in r²SCAN as single points on VASP's structures and spins, with its own PAW files and its own energies of the elements. It then searched each for a lower electronic state, with the spin free and the atoms held. The structures, the band edges, any change in a larger supercell and any hydrogen-like estimate are taken from the first calculation, so those aren't checked.", "levels_above_valence_band": {"(+1/−1)": {"VASP_eV": 3.89, "dft_eV": 3.88, "difference_as_percent_of_the_gap": -0.2}}, "formation_energy_from_the_elements_in_mid_gap": {"VASP_eV": 1.27, "dft_eV": 1.21, "difference_as_percent": -4.7}, "search_by_charge": {"+1": "It found no state more than 0.05 eV lower.", "−1": "It found no state more than 0.05 eV lower."}}, "g0w0": {"method": "Our DFT code ran G₀W₀ from r²SCAN, without spin–orbit coupling, on the host's own cell, with a k-mesh of 3×3×3, and on the defect's closed shells, with the supercell's 96 sites and one k-point. A closed shell's quasiparticle gives the level with the atoms held, and our own code corrects that for the cell's size, taking its charge as a point. VASP's energy of the relaxation that follows is added where an electron leaves, and subtracted where one arrives. A level that takes several electrons at once is the mean of its steps. These levels weren't converged in the cell's size or checked against measurements, and a d or f level can depend strongly on the functional from which G₀W₀ starts.", "host's_gap_eV": 5.84, "levels": {"(+1/−1)": {"r²SCAN's_level_as_percent_of_HSE06's_gap": 76, "G₀W₀'s_level_above_its_valence_band_eV": 4.12, "as_percent_of_its_gap": 71, "steps": [{"from_charge": 1, "to_charge": 0, "G₀W₀'s_level_with_the_atoms_held_eV": 5.41, "r²SCAN's_relaxation_energy_eV": 0.87, "change_in_a_larger_supercell_eV": -0.09}, {"from_charge": -1, "to_charge": 0, "G₀W₀'s_level_with_the_atoms_held_eV": 2.23, "r²SCAN's_relaxation_energy_eV": 1.58, "change_in_a_larger_supercell_eV": -0.01}]}}}}, "HSE06": {"method": {"name": "HSE06 supercell at one k-point, with the atoms relaxed from where r²SCAN left them after a search in PBEsol, and corrected for its size, with r²SCAN's changes of energy in a larger supercell of 240 atoms", "program": "Our DFT code, after the semilocal runs in VASP 6.6.1, with our own scripts for the search, the relaxations and the size correction", "known_error": "As it's run here, 19 levels of single donors were 0.10 eV from measured ones on average, or 32% of their mean depth. It gave no value for 1 more, which may be the harder ones. The tests of the method as it's run here weren't blind: the calculation, and our rules for which values count, were refined after results on those cases had been seen, though nothing was fitted to them. With an earlier build of VASP, no larger supercell and the atoms held, a blind test missed our pass mark on 20 donors, whose depths were 0.13 eV from measured ones on average (59% of the mean depth)."}, "values": {"host_band_gap_eV": 5.04, "stable_charges": [1, -1], "transition_levels": [{"charges": "+1/-1", "above_valence_band_eV": 3.76, "below_conduction_band_eV": 1.29}]}}, "DD-RSH-CAM": {"method": {"name": "DD-RSH-CAM supercell at one k-point, with the atoms relaxed from where r²SCAN left them after a search in PBEsol, and corrected for its size, with r²SCAN's changes of energy in a larger supercell of 240 atoms", "program": "Our DFT code, after the semilocal runs in VASP 6.6.1, with our own scripts for the search, the relaxations and the size correction", "known_error": "As it's run here, 20 levels of single donors were 0.15 eV from measured ones on average, or 50% of their mean depth, and mostly too deep. The tests of the method as it's run here weren't blind: the calculation, and our rules for which values count, were refined after results on those cases had been seen, though nothing was fitted to them. With an earlier build of VASP, no larger supercell and the atoms held, a blind test missed our pass mark on 17 donors, whose depths were 0.19 eV from measured ones on average (79% of the mean depth)."}, "values": {"host_band_gap_eV": 5.89, "stable_charges": [1, -1], "transition_levels": [{"charges": "+1/-1", "above_valence_band_eV": 4.39, "below_conduction_band_eV": 1.5}]}}}, "formation_energy_from_the_elements_in_mid_gap": {"about": "The guest comes from its element at 0 K, and any atom that it replaces returns to its own, so no compound limits their chemical potentials. The Fermi level is in the middle of HSE06's gap, and each method has its own lowest charge there. The elements have r²SCAN's structures and magnetic orders in each method, but for weak moments and moves worth under 0.05 eV, and any change that r²SCAN found in a larger supercell is added in each. Unless it's noted otherwise, the r²SCAN and rev-vdW-DF2 values are VASP's, shifted by our DFT code's difference from it on single points in r²SCAN. The HSE06 value comes from the same code and supercells as its levels, with no dispersion forces. The rev-vdW-DF2 value comes from single points in VASP on r²SCAN's structures and spins, at each charge within 0.5 eV of the lowest in r²SCAN. HSE06's and rev-vdW-DF2's formation energies haven't been checked against measurements.", "r²SCAN": {"program": "VASP, shifted towards our DFT code", "charge": 1, "energy_eV": 1.21}, "HSE06": {"program": "our DFT code", "charge": 1, "energy_eV": 1.25, "by_charge_with_fermi_level_at_valence_band_top_eV": {"+1": -1.27, "−1": 6.24}}, "rev-vdW-DF2": {"program": "VASP, shifted towards our DFT code", "charge": 1, "energy_eV": 1.61}, "agreement": {"on_the_sign": "they agree", "spread_eV": 0.4, "spread_as_percent_of_the_mean_size": 29}}, "explaining_quantities": {"about": "These are for the first supercell, and the charges that came out stable, except those whose energy is only an estimate. Each functional relaxes from the last one's structure, and stops once it's predicted to gain under 8 meV more (16 in r²SCAN, after its first step), so distances may be a few hundredths of an Å off its own minimum, or still the last one's. One k-point can split bonds that should be equal, by as much as 6% for a soft centre in a narrow gap, and so a splitting of that size doesn't show a real distortion. A guest's move off its site may be false too. Orbitals are Kohn–Sham ones at the supercell's one k-point, which misses the band edges, and count from that functional's own valence-band top with no correction for the cell's charge, so they aren't transition levels. The nearest atoms needn't all be bonded.", "host_band_edges_on_r²SCAN's_structure_with_the_mean_potentials_aligned": {"r²SCAN": {"valence_band_top_eV": 0.0, "conduction_band_bottom_eV": 4.35}, "HSE06": {"valence_band_top_eV": -0.65, "conduction_band_bottom_eV": 4.43}}, "host_static_permittivity_in_r²SCAN_principal_values": [8.9, 9.5, 9.6], "r²SCAN": {"moments_and_shares": "within VASP's atomic spheres", "nearest_atoms_of_the_replaced_atom_Å": {"N": [1.63, 1.68, 1.71, 1.71]}, "by_charge": {"+1": {"nearest_atoms_Å": {"N": [2.05, 2.05, 2.05, 2.05]}, "guest_off_its_site_Å": 0.09, "largest_move_of_a_host_atom_Å": 0.38, "the_cell's_moment_μB": 0, "highest_filled_orbital": {"eV": -0.23, "percent_on_the_guest": 0}, "lowest_empty_orbital": {"eV": 4.2}}, "-1": {"nearest_atoms_Å": {"N": [2.14, 2.15, 2.15, 2.91]}, "guest_off_its_site_Å": 0.21, "largest_move_of_a_host_atom_Å": 1.45, "the_cell's_moment_μB": 0, "highest_filled_orbital": {"eV": 1.7, "percent_on_the_guest": 37}, "lowest_empty_orbital": {"eV": 4.84, "percent_on_the_guest": 38}}}}, "HSE06": {"moments_and_shares": "Hirshfeld's and Voronoi's, in our DFT code", "nearest_atoms_of_the_replaced_atom_Å": {"N": [1.63, 1.68, 1.71, 1.71]}, "by_charge": {"+1": {"nearest_atoms_Å": {"N": [2.04, 2.04, 2.04, 2.04]}, "guest_off_its_site_Å": 0.08, "largest_move_of_a_host_atom_Å": 0.37, "the_cell's_moment_μB": 0, "highest_filled_orbital": {"eV": -0.25, "percent_on_the_guest": 0}, "lowest_empty_orbital": {"eV": 5.11, "percent_on_the_guest": 22}}, "-1": {"nearest_atoms_Å": {"N": [2.13, 2.15, 2.15, 2.91]}, "guest_off_its_site_Å": 0.18, "largest_move_of_a_host_atom_Å": 1.46, "the_cell's_moment_μB": 0, "highest_filled_orbital": {"eV": 1.86, "percent_on_the_guest": 30}, "lowest_empty_orbital": {"eV": 5.58, "percent_on_the_guest": 21}}}}, "DD-RSH-CAM": {"moments_and_shares": "Hirshfeld's and Voronoi's, in our DFT code", "nearest_atoms_of_the_replaced_atom_Å": {"N": [1.63, 1.68, 1.71, 1.71]}, "by_charge": {"+1": {"nearest_atoms_Å": {"N": [2.04, 2.04, 2.04, 2.05]}, "guest_off_its_site_Å": 0.08, "largest_move_of_a_host_atom_Å": 0.37, "the_cell's_moment_μB": 0, "highest_filled_orbital": {"eV": -0.26, "percent_on_the_guest": 0}, "lowest_empty_orbital": {"eV": 6.04, "percent_on_the_guest": 20}}, "-1": {"nearest_atoms_Å": {"N": [2.13, 2.14, 2.15, 2.92]}, "guest_off_its_site_Å": 0.16, "largest_move_of_a_host_atom_Å": 1.46, "the_cell's_moment_μB": 0, "highest_filled_orbital": {"eV": 2.07, "percent_on_the_guest": 31}, "lowest_empty_orbital": {"eV": 6.51, "percent_on_the_guest": 20}}}}}, "structure": {"host": {"relaxed_in": "r²SCAN", "relaxed_by": "our DFT code", "cell": {"a": 9.766, "b": 6.092, "c": 7.183, "beta": 132.7}, "sites": [["Al", "2a", 0, 0, 0], ["Al", "2a", 0.0951, 0, 0.6771], ["Al", "2a", 0.5158, 0, 0.004], ["Al", "4b", 0.2637, 0.2519, 0.5113], ["Al", "4b", 0.3422, 0.2447, 0.1726], ["B", "2a", 0.5887, 0, 0.6741], ["N", "2a", 0.3234, 0, 0.0039], ["N", "2a", 0.4203, 0, 0.671], ["N", "2a", 0.7938, 0, 0.9766], ["N", "2a", 0.9055, 0, 0.6749], ["N", "4b", 0.0727, 0.2707, 0.5221], ["N", "4b", 0.1504, 0.2458, 0.1743]], "starting_structure": "an ordered model of a disordered alloy, made by putting other elements into a structure from the Materials Project or the Crystallography Open Database and relaxing it with the learned potential PET-OMat"}, "defect_in_r²SCAN": {"supercell_vectors_Å": [[9.766, 0.0, 0.005], [4.883, -9.137, 0.003], [-0.018, 0.0, -10.558]], "the_16_nearest_atoms_from_the_guest_by_charge_Å": {"+1": [["N", 0.55, 0.0, 1.97], ["N", 0.62, 1.71, -0.96], ["N", 0.62, -1.71, -0.95], ["N", -2.05, 0.0, 0.01], ["N", 2.9, 0.0, 0.03], ["Al", 2.43, 0.0, 1.84], ["Al", 2.52, -1.59, -0.88], ["Al", 2.52, 1.59, -0.88], ["Al", -2.53, 0.0, 1.82], ["Al", -0.05, 1.56, -2.72], ["Al", -0.05, -1.56, -2.72], ["Al", -2.59, -1.58, -0.87], ["Al", -2.59, 1.58, -0.87], ["Al", -0.05, -3.16, 0.03], ["Al", -0.05, 3.16, 0.03], ["Al", -0.05, -1.61, 2.76]], "-1": [["N", -2.13, 0.19, 0.15], ["N", 0.54, 0.17, 2.08], ["N", 0.62, 1.89, -0.82], ["N", 2.91, 0.07, 0.12], ["N", 0.99, -2.46, -1.31], ["Al", 0.01, -1.5, -2.58], ["Al", -2.53, -1.42, -0.73], ["Al", -0.02, 1.69, -2.56], ["Al", 2.53, -1.55, -0.82], ["Al", 2.41, 0.12, 1.93], ["Al", 2.49, 1.68, -0.76], ["Al", 0.01, -3.11, 0.09], ["Al", -0.03, -1.44, 2.82], ["Al", -2.53, 0.15, 1.94], ["Al", -2.59, 1.74, -0.73], ["Al", -0.06, 3.31, 0.15]]}}}, "notes": {"on all the methods": ["Charges from +1 to −1 were calculated, in a supercell of 96 atoms whose images lie 9.8 Å apart. There, at one mean-value k-point, away from Γ, VASP relaxed 44 defect structures with PBEsol, and then, with r²SCAN, the best at each charge that the defect held. A relaxation stops, often at its first step in the second functional, once it is predicted to gain under 4 meV more in the first or 8 meV in the second (16 after its first step), and that gain is counted. One that runs out of steps may have up to 50 meV left. The size correction (after Kumagai and Oba) uses a static permittivity of 8.9 to 9.6 by axis. Of the structures in PBEsol, 28 began from random distortions, at charges of +1, 0 and −1. Where PBEsol left other forms near the best there, the lowest few were relaxed in r²SCAN too. Last, two in PBEsol began from the best structure of a nearby charge. That stage found no clearly lower state that is counted.", "Only the nearest neighbours are listed, so longer bonds may be left out.", "Every value leaves out spin–orbit coupling, which in r²SCAN hardly changes the host's gap.", "The host was relaxed with its symmetry kept. On a coarser k-mesh that both codes took, VASP's gap with the supercell's PAW files differs from our DFT code's in HSE06 by −0.005 eV (−0.1%), and in DD-RSH-CAM by −0.019 eV (−0.3%).", "DD-RSH-CAM's share of exact exchange comes from the electronic permittivity in r²SCAN, and wasn't made self-consistent. Fitted to the screening in the random-phase approximation on r²SCAN's bands, its inverse range is 1.45 Å⁻¹.", "The search can still miss a lower structure. In 91 settled defects of a random sample, twelve further random starting structures at each charge that they held lowered the least energy at some Fermi level by over 0.1 eV in 11, in r²SCAN's first supercell. The median of those falls was 0.4 eV (17% of the gap), and the largest 1.9 eV. Counting unstable charges too, 27 of 424 states fell by over 0.1 eV. This record's values include no such further random structures.", "To scale any error here, 0.1 eV is 2% of this crystal's gap in HSE06. The tests and other runs of ours that the methods' notes cite mostly used earlier builds of the programs."], "on r²SCAN": ["Aligned by the mean electrostatic potential, HSE06's valence-band top lies 0.65 eV below r²SCAN's, and its conduction-band bottom 0.08 eV above r²SCAN's, whose gap is 4.35 eV with the supercell's settings. Unless it is said below, a deep level stays put while those edges move, so its depth changes by that edge's shift.", "With r²SCAN, VASP also relaxed the states that are stable or nearly so in a larger supercell, of 240 atoms whose images lie 14.4 Å apart, and corrected them likewise. That changed their energies by −0.06 eV at +1, −0.14 eV at 0 and −0.15 eV at −1. The results include those changes, while the structures and the relaxation that follows a capture are the first cell's. Any other charge takes the change of the nearest one that was repeated. Counting from the valence-band top, the first cell alone gave (+1/−1) at 3.93 eV.", "The level (+1/−1) takes more than one electron at once (negative U), and there the charge 0 lies 0.21 eV higher.", "At a charge of +1, it has 4 N at 2.05 Å, where B had 4 N at 1.63 to 1.71 Å. At a charge of −1, it has 3 N at 2.15 Å, where B had 4 N at 1.63 to 1.71 Å (of which 1 N is now 2.96 Å away), and one N atom has moved 1.4 Å away from the defect's site.", "These energies put the crystal 135 meV per atom above its competing phases of other formulas, so it is taken as level with them, which narrows the chemical potentials' range or fixes them.", "At a charge of −1 the defect can capture a hole from the valence-band top, which frees 3.68 eV. The atoms then move, by 4.1 amu^½ Å in mass-weighted distance, and give 1.58 eV to phonons, so the emission peaks at 2.10 eV. Of that relaxation, 0.22 eV is the correction for the cell's size, mostly for the ions' polarisation beyond it. The motion and its forces are only those within the cell. By the forces that set off that motion, the phonons' mean energy is 47 meV, and so the Huang–Rhys factor is 34. That makes the band 0.64 eV wide at half its height in the cold, and 0.76 eV at 300 K. The two states' parabolas cross 0.69 eV up, which is the classical barrier to capture without light. Any error in HSE06's gap passes into these energies. This capture is at the level (0/−1), 3.68 eV above the valence-band top and 1.41 eV below the conduction-band bottom. That isn't among the levels above, since the state at a charge of 0 misses being stable by 0.21 eV where it comes nearest. In that state, with one unpaired electron and 82% of the atoms' spin on one Sn and three N, it has 4 N at 2.13 to 2.21 Å, where B had 4 N at 1.63 to 1.71 Å. Stiff modes rule the phonons' mean energy, so the Huang–Rhys factor is a lower bound. In our tests of an earlier version of this method in GaN, emission peaks were 0.15 to 0.9 eV too low, or 4 to 26% of its gap.", "N₂ is taken as no richer than at 1000 K and 1 bar, and all else is at 0 K. With the Fermi level less than 3.05 eV above the valence-band top, or less than 0.36 eV below the conduction-band bottom, its energy is below zero, so it would form until it had pushed the Fermi level back. No growth is in equilibrium with so unstable a crystal. ", "The supercell's shape and volume were held, and the strain around this Sn reaches its images, so the formation energies may be too high or too low.", "HSE06 often makes so wide a gap too narrow, by a few tenths of an eV or, in the widest, by over 2 eV, so levels may lie further from one edge or both than is given, and one just inside the true gap may be missed. The edges' error also passes into the formation energies of charged states, and of those with a shallow or localised carrier.", "The chemical potentials rest on energies at 0 K in r²SCAN, by our DFT code, of the elements, the host and any competing phases, each relaxed within its symmetry and searched for lower magnetic states in small cells. Those phases were picked from lists of known and predicted crystals by earlier calculations and learned potentials' estimates, so one may have been missed. Unmeasured cells that seem to be only the host with a little of the guest weren't counted."], "on HSE06": ["Our DFT code then relaxed the perfect cell and three of the defect's structures in HSE06, on the same lattice. The perfect cell's atoms moved by up to 0.01 Å, which gained 0.01 eV, and the defect's structures were given the same moves beforehand. The valence-band top and the gap of 5.04 eV are HSE06's by our DFT code for the crystal's own cell, whose atoms were relaxed likewise, but on a k-mesh and with its symmetry kept. That narrowed the gap by 0.04 eV.", "At each structure's end our DFT code searched for a lower electronic state, with the net spin free. The atoms were held in that search, so it can miss a state that is lower only once they have moved. For the states that count it found none more than 0.03 eV lower.", "With r²SCAN, VASP also relaxed the states that are stable or nearly so in a larger supercell, of 240 atoms whose images lie 14.4 Å apart, and corrected them likewise. That changed their energies by −0.06 eV at +1, −0.14 eV at 0 and −0.15 eV at −1. HSE06 wasn't run in that cell, and its energies at those charges are given the same changes. Any other charge takes the change of the nearest one that was repeated.", "As the Fermi level rises through the gap, the defect's charge goes from +1 to −1. (+1/−1) lies 3.76 eV above the valence-band top and 1.29 eV below the conduction-band bottom. It takes more than one electron at once (negative U), and there the charge 0 lies 0.31 eV higher.", "Counting from the valence-band top, the study from r²SCAN's energies, in HSE06's gap of 5.08 eV on r²SCAN's structure, has (+1/−1) at 3.89 eV.", "At a charge of +1, it has 4 N at 2.04 Å, where B had 4 N at 1.63 to 1.71 Å. At a charge of −1, it has 3 N at 2.14 Å, where B had 4 N at 1.63 to 1.71 Å (of which 1 N is now 3.00 Å away), and one N atom has moved 1.5 Å away from the defect's site.", "The defect's own relaxation in HSE06 gained 0.00 eV at +1, 0.01 eV at 0 and 0.01 eV at −1.", "The following capture's numbers are only for information, and aren't settled, since one of its two states isn't counted as stable. At a charge of −1 the defect can capture a hole from the valence-band top, which frees 3.44 eV. The atoms then move, by 4.0 amu^½ Å in mass-weighted distance, and give 1.56 eV to phonons, so the emission peaks at 1.88 eV. Of that relaxation, 0.22 eV is the correction for the cell's size, mostly for the ions' polarisation beyond it. The motion and its forces are only those within the cell. By the forces that set off that motion, the phonons' mean energy is 48 meV, and so the Huang–Rhys factor is 32. That makes the band 0.65 eV wide at half its height in the cold, and 0.76 eV at 300 K. The two states' parabolas cross 0.56 eV up, which is the classical barrier to capture without light. Any error in HSE06's gap passes into these energies. This capture is at the level (0/−1), 3.44 eV above the valence-band top and 1.60 eV below the conduction-band bottom. That isn't among the levels above, since the state at a charge of 0 misses being stable by 0.31 eV where it comes nearest. In that state, with one unpaired electron and 68% of the atoms' spin on one Sn and three N, it has 4 N at 2.12 to 2.21 Å, where B had 4 N at 1.63 to 1.71 Å.", "HSE06 often makes so wide a gap too narrow, by a few tenths of an eV or, in the widest, by over 2 eV, so levels may lie further from one edge or both than is given, and one just inside the true gap may be missed."], "on DD-RSH-CAM": ["Our DFT code then relaxed the perfect cell and three of the defect's structures in DD-RSH-CAM, on the same lattice. The perfect cell's atoms hardly moved. The valence-band top and the gap of 5.89 eV are DD-RSH-CAM's by our DFT code for the crystal's own cell, whose atoms were relaxed likewise, but on a k-mesh and with its symmetry kept. That hardly changed the gap. DD-RSH-CAM's share of exact exchange falls from 100% at short range to 23% at long range, which is the inverse of the crystal's electronic permittivity, and is half way between at 0.3 Å.", "At each structure's end our DFT code searched for a lower electronic state, with the net spin free. The atoms were held in that search, so it can miss a state that is lower only once they have moved. For the states that count it found none more than 0.03 eV lower.", "With r²SCAN, VASP also relaxed the states that are stable or nearly so in a larger supercell, of 240 atoms whose images lie 14.4 Å apart, and corrected them likewise. That changed their energies by −0.06 eV at +1, −0.14 eV at 0 and −0.15 eV at −1. DD-RSH-CAM wasn't run in that cell, and its energies at those charges are given the same changes. Any other charge takes the change of the nearest one that was repeated.", "As the Fermi level rises through the gap, the defect's charge goes from +1 to −1. (+1/−1) lies 4.39 eV above the valence-band top and 1.50 eV below the conduction-band bottom. It takes more than one electron at once (negative U), and there the charge 0 lies 0.30 eV higher.", "Counting from the valence-band top, the study from r²SCAN's energies, in HSE06's gap of 5.1 eV, has (+1/−1) at 3.89 eV. That puts (+1/−1) 1.20 eV below HSE06's conduction-band bottom.", "At a charge of +1, it has 4 N at 2.04 Å, where B had 4 N at 1.63 to 1.71 Å. At a charge of −1, it has 3 N at 2.14 Å, where B had 4 N at 1.63 to 1.71 Å (of which 1 N is now 3.02 Å away), and one N atom has moved 1.5 Å away from the defect's site.", "The defect's own relaxation in DD-RSH-CAM gained 0.01 eV at +1, 0.02 eV at 0 and 0.02 eV at −1.", "The following capture's numbers are only for information, and aren't settled, since one of its two states isn't counted as stable. At a charge of −1 the defect can capture a hole from the valence-band top, which frees 4.09 eV. The atoms then move, by 4.0 amu^½ Å in mass-weighted distance, and give 1.62 eV to phonons, so the emission peaks at 2.47 eV. Of that relaxation, 0.22 eV is the correction for the cell's size, mostly for the ions' polarisation beyond it. The motion and its forces are only those within the cell. By the forces that set off that motion, the phonons' mean energy is 49 meV, and so the Huang–Rhys factor is 33. That makes the band 0.67 eV wide at half its height in the cold, and 0.77 eV at 300 K. The two states' parabolas cross 0.94 eV up, which is the classical barrier to capture without light. Any error in DD-RSH-CAM's gap passes into these energies. This capture is at the level (0/−1), 4.09 eV above the valence-band top and 1.80 eV below the conduction-band bottom. That isn't among the levels above, since the state at a charge of 0 misses being stable by 0.30 eV where it comes nearest. In that state, with one unpaired electron and 69% of the atoms' spin on one Sn and three N, it has 4 N at 2.12 to 2.21 Å, where B had 4 N at 1.63 to 1.71 Å."]}, "run_times": ["HSE06 single point, with a search for lower states, in our DFT code, 2 runs (96 atoms): 156 to 394 s each on 8 vCPUs (AMD EPYC).", "HSE06 relaxation, with a search for lower states, in our DFT code, 4 runs (96 atoms): 151 to 1,193 s each on 8 vCPUs (AMD EPYC, Intel Xeon).", "HSE06 band edges of the host in our DFT code (16 atoms): 18 s on 16 vCPUs (AMD EPYC).", "HSE06 relaxation of the host's own cell in our DFT code (16 atoms): 50 s on 8 vCPUs (AMD EPYC).", "HSE06 band edges of the host in our DFT code (16 atoms): 128 s on 8 vCPUs (Intel Xeon).", "DD-RSH-CAM single point, with a search for lower states, in our DFT code, 2 runs (96 atoms): 243 to 539 s each on 8 vCPUs (AMD EPYC).", "DD-RSH-CAM relaxation, with a search for lower states, in our DFT code, 4 runs (96 atoms): 151 to 2,604 s each on 8 vCPUs (AMD EPYC, Intel Xeon).", "DD-RSH-CAM band edges of the host in our DFT code (16 atoms): 27 s on 16 vCPUs (AMD EPYC).", "DD-RSH-CAM relaxation of the host's own cell in our DFT code (16 atoms): 93 s on 8 vCPUs (AMD EPYC).", "DD-RSH-CAM band edges of the host in our DFT code (16 atoms): 83 s on 8 vCPUs (AMD EPYC).", "HSE06 single point of a reference in our DFT code, 2 runs (2 to 12 atoms): 19 to 26 s each on 8 vCPUs (AMD EPYC).", "r²SCAN single point, with a search for lower states, in our DFT code, 3 runs (96 atoms): 30 to 77 s each on 8 vCPUs (AMD EPYC, Intel Xeon).", "r²SCAN single point of a reference in our DFT code, 2 runs (2 to 12 atoms): 3 to 5 s each on 8 vCPUs (AMD EPYC).", "G₀W₀ of the host in our DFT code (16 atoms): 20 s on 16 vCPUs (AMD EPYC).", "G₀W₀ of a doped supercell in our DFT code, 2 runs (96 atoms): 42 to 128 s each on 16 vCPUs (AMD EPYC)."]}